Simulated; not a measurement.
{"formula": "Li2ZnCl4", "space_group": "Fd-3m", "property": "Seebeck coefficient against doping and temperature", "of": {"carriers": "holes"}, "method": {"name": "Boltzmann equation at a constant relaxation time, on r²SCAN's bands with spin–orbit coupling", "program": "The DFT code and BoltzTraP2 26.3.1", "known_error": "In our only tests with gaps over 1 eV in r²SCAN, on three oxides and TiCoSb, whose gaps reach 2.2 eV, it fell short of all 14 measured coefficients, typically by a third."}, "notes": ["BoltzTraP2 interpolated the bands from 36 k-points that symmetry leaves distinct, and misses further points near the edges by about 4 meV.", "Each mass is that of one parabolic band with as many holes and the same conductivity or Seebeck coefficient.", "While one sign of carrier conducts, the coefficient depends on how the relaxation time changes with energy, and not on its length. The second set of values has scattering in proportion to the density of states, which in doped crystals missed measurements by more, nearly always falling short, and sometimes had the wrong sign.", "Doping only moves the Fermi level in the static crystal's bands, which is crude at 10²¹ per cm³. Phonon drag and polarons are left out, and whether the crystal can be so doped or so heated isn't calculated.", "The remaining notes are on the crystal's structure and ground state.", "The gap of a halide in r²SCAN is typically 25 to 35% too narrow, by our tests."], "caution": "Some of these results are doubtful; see the notes after them.", "values": {"net_doping_per_cm3": [1e+18, 1e+19, 1e+20, 1e+21], "seebeck_coefficient_microvolt_per_K": {"300 K": [720, 521, 326, 144], "600 K": [797, 598, 400, 206], "900 K": [841, 643, 445, 249]}, "seebeck_coefficient_with_scattering_by_density_of_states_microvolt_per_K": {"300 K": [647, 450, 258, 100], "600 K": [745, 547, 350, 162], "900 K": [796, 598, 400, 207]}, "conductivity_over_relaxation_time_1e18_per_ohm_m_s": {"300 K": [0.012, 0.12, 1.2, 11], "600 K": [0.0096, 0.096, 0.95, 9.0], "900 K": [0.0078, 0.078, 0.77, 7.4]}, "fermi_level_below_the_valence_band_top_eV": {"300 K": [-0.15, -0.09, -0.03, 0.05], "600 K": [-0.36, -0.24, -0.12, 0.01], "900 K": [-0.59, -0.41, -0.23, -0.04]}, "conductivity_mass_in_electron_masses": {"300 K": [2.4, 2.4, 2.4, 2.5], "600 K": [2.9, 2.9, 3.0, 3.1], "900 K": [3.6, 3.6, 3.6, 3.8]}, "seebeck_mass_in_electron_masses": {"300 K": [5.8, 5.8, 5.8, 5.8], "600 K": [5.2, 5.2, 5.2, 5.0], "900 K": [4.9, 4.9, 4.9, 4.8]}, "highest_power_factor_over_relaxation_time_1e10_W_per_m_K2_s": {"300 K": 23, "600 K": 38, "900 K": 46}, "doping_at_that_power_factor_per_cm3": {"300 K": 9e+20, "600 K": 1e+21, "900 K": 1e+21}, "seebeck_coefficient_at_that_power_factor_microvolt_per_K": {"300 K": 155, "600 K": 206, "900 K": 249}, "gap_of_these_bands_eV": 4.92}, "structure": {"origin_choice": 2, "cell": {"a": 10.318}, "sites": [["Li", "16c", 0, 0, 0], ["Zn", "8b", 0.375, 0.375, 0.375], ["Cl", "32e", 0.247, 0.247, 0.247]], "relaxed_in": "r²SCAN", "starting_structure": "a measured one from the Crystallography Open Database"}, "ground_state": {"method": "r²SCAN", "program": "dft", "energy_above_hull_meV_per_atom": 0, "magnetic_order": "none"}, "notes_on_the_results": {"notes": ["The bands have a gap of 4.92 eV, against a gap of 4.95 eV without spin–orbit coupling.", "Within 0.3 eV of their top, the valence bands have maxima at Γ (one valley, shared by 2 bands), at Γ (one valley, 0.11 eV lower), at Γ (one valley, shared by 2 bands, 0.23 eV lower) and at L (4 valleys, 0.24 eV lower). Valleys with a barrier of under 15 meV between them count as one.", "The highest power factor is sought among the dopings of 10¹⁷ to 10²¹ per cm³ that give the coefficient the carriers' own sign, and leave the Fermi level within 0.5 eV of the gap. At 600 and 900 K it is still rising at one of those limits."]}, "run_times": {"this_property": ["r²SCAN+SOC single point with band energies, 3 runs (14 atoms, 4×4×4 k-mesh): from 5 s (bands at 10 k-points) to 12 s (bands at 40 k-points) on 16 vCPUs (AMD EPYC), summing to 23 s.", "BoltzTraP2, band interpolation and Boltzmann transport (14 atoms, 16 bands, 36 irreducible k-points): 5 s on 4 vCPUs (AMD EPYC).", "BoltzTraP2, band interpolation and search for valleys (14 atoms, 16 bands, 36 irreducible k-points): 3 s on 4 vCPUs (AMD EPYC).", "Together these used 6.7 vCPU-minutes."]}}